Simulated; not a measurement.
{"formula": "Ba4Pt3Ga", "space_group": "Pmm2", "property": "electric field gradients and quadrupole couplings", "method": {"name": "r²SCAN", "program": "dft", "known_error": "These runs use's own PAW data, which differ from the ground state's."}, "notes": ["The gradients are for atoms at rest. Vzz is the tensor's principal value of largest size. A coupling is the size of eQVzz/h, for the isotope's tabulated quadrupole moment Q (Stone, IAEA, INDC(NDS)-0833, 2021). A site's number counts its element's sites in the structure's order.", "Spin–orbit coupling is left out, which can move the gradients at and beside Pt. In our tests it moved some heavy elements' by next to nothing, and Bi's in Bi₂Se₃ by over half."], "caution": "Some of these results are doubtful; see the notes after them.", "structure": {"cell": {"a": 4.534, "b": 4.6, "c": 12.022}, "sites": [["Ba", "1a", 0, 0, 0], ["Ba", "1b", 0, 0.5, 0.3029], ["Ba", "1c", 0.5, 0, 0.5163], ["Ba", "1d", 0.5, 0.5, 0.7757], ["Pt", "1a", 0, 0, 0.7226], ["Pt", "1b", 0, 0.5, 0.5715], ["Pt", "1c", 0.5, 0, 0.1929], ["Ga", "1d", 0.5, 0.5, 0.1018]], "relaxed_in": "r²SCAN", "starting_structure": "a calculated one from the Alexandria database"}, "values": {"sites": {"Ba1": {"Vzz_1e21_V_per_m2": 5.07, "asymmetry": 0.5, "isotope": "137Ba", "quadrupole_coupling_size_MHz": 28.9, "highest_NQR_line_MHz": 15.1}, "Ba2": {"Vzz_1e21_V_per_m2": 6.98, "asymmetry": 0.32, "isotope": "137Ba", "quadrupole_coupling_size_MHz": 39.8, "highest_NQR_line_MHz": 20.3}, "Ba3": {"Vzz_1e21_V_per_m2": -8.9, "asymmetry": 0.85, "isotope": "137Ba", "quadrupole_coupling_size_MHz": 50.8, "highest_NQR_line_MHz": 28.3}, "Ba4": {"Vzz_1e21_V_per_m2": -8.49, "asymmetry": 0.81, "isotope": "137Ba", "quadrupole_coupling_size_MHz": 48.5, "highest_NQR_line_MHz": 26.8}, "Pt1": {"Vzz_1e21_V_per_m2": 18.0, "asymmetry": 0.28, "Vzz_axis": "along a"}, "Pt2": {"Vzz_1e21_V_per_m2": 17.5, "asymmetry": 0.44, "Vzz_axis": "along a"}, "Pt3": {"Vzz_1e21_V_per_m2": -28.9, "asymmetry": 0.47, "Vzz_axis": "along b"}, "Ga": {"Vzz_1e21_V_per_m2": 8.93, "asymmetry": 0.2, "isotope": "69Ga", "quadrupole_coupling_size_MHz": 36.9, "highest_NQR_line_MHz": 18.6}}}, "ground_state": {"method": "r²SCAN", "program": "dft", "energy_above_hull_meV_per_atom": 78, "magnetic_order": "none"}, "notes_on_the_results": {"notes": ["By Löwdin's projections in the DFT code, Pt1's d orbitals hold 9.21 electrons, and dxy + dx²−y² − (dxz + dyz)/2 − dz² is −0.01, with z along the axis of Vzz; Pt2's d orbitals hold 9.19 electrons, and dxy + dx²−y² − (dxz + dyz)/2 − dz² is −0.01, with z along the axis of Vzz; Pt3's d orbitals hold 9.12 electrons, and dxy + dx²−y² − (dxz + dyz)/2 − dz² is +0.14, with z along the axis of Vzz. These counts move charge from anions to cations, so they compare only between sites with like neighbours, and to about 0.03 electron. A positive imbalance makes Vzz more positive, but uneven p orbitals, which aren't counted, often outweigh it.", "The gradient at Pt1, Pt2 and Pt3 is what is left of large parts that cancel.", "At Ba1, Ba2, Ba3, Ba4 and Ga, a coarser mesh of k-points may change the gradient by up to a quarter, or by 0.04 × 10²¹ V/m² where it is small.", "We haven't compared a gradient at Pt1, Pt2 and Pt3 with measurement, so the known error doesn't cover it.", "Where the asymmetry is near 1, Vzz's sign and axis say little."]}, "run_times": {"this_property": ["r²SCAN single point with electric field gradients (8 atoms, 1,560 k-points): 3.7 min on 4 vCPUs (Intel Xeon).", "r²SCAN single point with electric field gradients on a coarser k-mesh as a check (8 atoms, 792 k-points): 86 s on 4 vCPUs (Intel Xeon).", "r²SCAN single point (8 atoms, 336 k-points): 76 s on 4 vCPUs (Intel Xeon).", "Together these used 26 vCPU-minutes."]}}